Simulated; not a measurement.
{"formula": "La2Zr2O7", "space_group": "Fd-3m", "property": "the elastic constants, and the bulk, shear and Young's moduli", "method": {"name": "small strains, starting from the crystal as relaxed in r²SCAN", "program": "our DFT code", "run_in": "r²SCAN", "as_run": ["Our DFT code strained the relaxed crystal, in r²SCAN."], "in_general": "The cell is strained slightly along each independent direction, its atoms are relaxed, and the elastic constants are read from the stresses, in the ground state's own method and magnetic order. The moduli are Hill's means for a dense polycrystal at 0 K. They say how a perfect crystal gives at first, and nothing of when it yields or breaks. Our DFT code, VASP or ABINIT gives the forces and stresses, and our own scripts fit the constants to them. Outside our DFT code they also relax the atoms, and they correct VASP's stress for its cutoff."}, "notes": ["Our DFT code strained the relaxed crystal, in r²SCAN."], "structure": {"origin_choice": 2, "cell": {"a": 10.814}, "sites": [["La", "16c", 0, 0, 0], ["Zr", "16d", 0.5, 0.5, 0.5], ["O", "8a", 0.125, 0.125, 0.125], ["O", "48f", 0.4184, 0.125, 0.125]], "relaxed_in": "r²SCAN", "starting_structure": "a measured one from the Crystallography Open Database"}, "values": {"bulk_modulus_in_GPa": 170, "shear_modulus_in_GPa": 89, "Young's_modulus_in_GPa": 228}, "notes_on_the_results": {"notes": ["Elastic constants in GPa (atoms relaxed under strains of about 1%): C₁₁ = 282, C₁₂ = 114, C₄₄ = 93.1.", "A polycrystal, by Hill's mean: bulk modulus 170 GPa, shear modulus 89.3 GPa, Young's modulus 228 GPa, Poisson's ratio 0.28."]}, "run_times": {"this_calculation": ["Our DFT code, r²SCAN relaxation in a fixed cell for the elastic constants, 2 runs (22 atoms, 4×4×4 k-mesh, 3 steps): 21 to 43 s each on 4 vCPUs."]}}